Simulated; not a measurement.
{"formula": "La2SiO5", "space_group": "P2_1/c", "property": "quasiparticle band gap", "method": {"name": "G₀W₀ from r²SCAN with the DFT code's correction for the incomplete basis and the self-energy's off-diagonal terms, without phonons or spin–orbit coupling, but for the values that name the coupling", "program": "The DFT code, with the basis correction and the off-diagonal terms from", "known_error": "In our tests on 3 compounds of La or Th, G₀W₀ from r²SCAN with the basis correction and the off-diagonal terms missed 3 measured band gaps by 0.4 eV on average (by 7% in the median) and by 0.6 at worst, and was always too wide. Spin–orbit coupling was included in those tests."}, "notes": ["For the gap with spin–orbit coupling, each band edge is moved as the coupling moves it in r²SCAN.", "Excitons absorb light below this gap: by some tens of meV in a covalent semiconductor, by up to several tenths of an eV in an oxide, and by 1 to 4 eV where molecular ions or separate groups, such as NO₂⁻ or VO₄³⁻, hold them.", "Coordinates of k are in the reciprocal axes of the conventional cell."], "caution": "Some of these results are doubtful; see the notes after them.", "values": {"band_gap_eV": 6.86, "gap_type": "indirect, but nearly direct", "valence_top_at": "zone-boundary point k = (0.5, 0, 0)", "conduction_bottom_at": "Γ", "least_direct_gap_eV": 6.91, "least_direct_gap_at": "Γ", "numerical_error_eV": 0.26, "quasiparticle_weight_at_valence_top": 0.77, "quasiparticle_weight_at_conduction_bottom": 0.82, "gap_between_the_same_states_in_r²SCAN_eV": 5.1, "gap_between_the_same_states_with_bare_exchange_eV": 16.4, "band_gap_with_spin_orbit_eV": 6.85, "least_direct_gap_with_spin_orbit_eV": 6.89}, "measured": ["Measured: optical gap 4.94 eV (undoped, indirect Tauc plot, diffuse reflectance).", "Measured: optical gap 4.94 eV (undoped, indirect-allowed Tauc plot, diffuse reflectance)."], "structure": {"cell": {"a": 9.307, "b": 7.591, "c": 7.023, "beta": 108.86}, "sites": [["La", "4e", 0.0106, 0.125, 0.233], ["La", "4e", 0.3895, 0.1566, 0.0947], ["Si", "4e", 0.299, 0.5755, 0.0421], ["O", "4e", 0.112, 0.1269, 0.9531], ["O", "4e", 0.1207, 0.6313, 0.9944], ["O", "4e", 0.2916, 0.0725, 0.3674], ["O", "4e", 0.3656, 0.0372, 0.7515], ["O", "4e", 0.4087, 0.7412, 0.0529]], "relaxed_in": "r²SCAN", "starting_structure": "a calculated one from the Materials Project"}, "ground_state": {"method": "r²SCAN", "program": "dft", "energy_above_hull_meV_per_atom": 0, "band_gap_eV": 5.1, "magnetic_order": "none"}, "notes_on_the_results": {"notes": ["Other k-points, in another valley or along a flat band, lie so near an edge in energy that whether the gap is direct is too close to tell. Taken at face value, the valence band is 0.05 eV lower at Γ than at the zone-boundary point k = (0.5, 0, 0).", "On 16 k-points, with the screening and the empty bands cut off at 100 eV, G₀W₀'s gap is an unconverged 7.31 eV between the two states that form the edges with the basis correction, but before the bands mix. Extrapolating the mesh, from 8 and 16 points, changes that by 0.00 eV. The DFT code's own correction for the incomplete basis, taken from two further runs on that finer mesh, one without it and one with it and with the program's own choice of bands and screening cutoff, changes it by +0.14 eV. The self-energy's off-diagonal terms, which let the bands mix, are from one more run on that mesh, with more bands, and change the gap by −0.58 eV. The numerical error is about ±0.26 eV, mostly from the basis. The basis's share of that error isn't measured for this crystal, but is taken as 40% of the correction, and at least 0.25 eV. That of the mixing is taken as 1% of the gap.", "r²SCAN can mix the empty f levels of La with the d levels, which the off-diagonal terms can undo.", "The weights Z, the gaps between the same states and any remark on the bands' order are for the states before they mix.", "The compact f levels of La converge very slowly with the basis in GW, so where they form a band edge, the gap rests on the DFT code's correction for that basis, and may be off by a few tenths of an eV.", "Spin–orbit coupling changes r²SCAN's gap by under 0.02 eV.", "The quasiparticle equation is linearised, but for the off-diagonal terms' effect, which is the difference between its roots with and without them. The weights Z are from the runs without the basis correction.", "The DFT code gives the quasiparticle levels and their correction for the basis, and our own scripts extrapolate them in k-points and interpolate them onto a denser mesh of k-points.", "The remaining notes are on the crystal's structure and ground state.", "Learned potentials relaxed some other structures of this formula and put them higher, and DFT didn't calculate them, so one may still be lower."]}, "run_times": {"this_property": ["G₀W₀@r²SCAN quasiparticle energies with their ground state (32 atoms, 8 k-points, 1,178 bands, 100 eV screening cutoff): 72 s on 16 vCPUs (AMD EPYC).", "G₀W₀@r²SCAN quasiparticle energies with their ground state (32 atoms, 16 k-points, 1,178 bands, 100 eV screening cutoff): 3.2 min on 60 vCPUs (Intel Xeon).", "r²SCAN single point with band energies (32 atoms, 24 k-points, bands at 4 k-points): 26 s on 4 vCPUs (AMD EPYC).", "G₀W₀@r²SCAN quasiparticle energies without the basis correction, with their ground state (32 atoms, 16 k-points, 1,178 bands, 100 eV screening cutoff): 9.7 min on 4 vCPUs (Intel Xeon).", "G₀W₀@r²SCAN quasiparticle energies with the basis correction, with their ground state (32 atoms, 16 k-points, 850 bands, 100 eV screening cutoff): 9.5 min on 4 vCPUs (Intel Xeon).", "G₀W₀@r²SCAN quasiparticle energies with the basis correction and off-diagonal terms, with their ground state (32 atoms, 16 k-points, 1,031 bands, 100 eV screening cutoff): 38 min on 16 vCPUs (Intel Xeon).", "r²SCAN+SOC single point with band energies (32 atoms, 24 k-points, with a search for the band edges over many further k-points): 48 s on 16 vCPUs (AMD EPYC).", "Together these used 15 vCPU-hours."]}}